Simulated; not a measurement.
{"formula": "Zn2HfO4", "space_group": "C2/m", "property": "refractive index and optical absorption", "method": {"name": "r²SCAN by independent particles, moved to HSE06's gap, without excitons, local fields, phonons or spin–orbit coupling", "program": "dft", "known_error": "In our tests on 54 crystals with direct gaps over 1.2 eV, it missed the refractive index measured below the gap by 3% on average, while Abbe numbers were about a quarter too high, and absorption near the edge was often only half the measured."}, "notes": ["The remaining notes are on the crystal's structure and ground state.", "The gap in r²SCAN is typically 20 to 30% too narrow, by our tests."], "structure": {"cell": {"a": 11.036, "b": 3.248, "c": 5.208, "beta": 107.43}, "sites": [["Zn", "4i", 0.3345, 0, 0.4068], ["Hf", "2a", 0, 0, 0], ["O", "4i", 0.1448, 0, 0.3671], ["O", "4i", 0.4151, 0, 0.1344]], "relaxed_in": "r²SCAN", "starting_structure": "a calculated one from the Alexandria database"}, "values": {"refractive_index_at_long_wavelengths": 1.9, "electronic_permittivity": 3.62, "refractive_index_at_589_nm": 1.93, "refractive_index_at_589_nm_by_polarisation": {"at 36° from a": 1.9, "at 18° from c": 1.94, "along b": 1.96}, "birefringence_at_long_wavelengths": 0.054, "birefringence_at_589_nm": 0.056, "abbe_number": 39, "onset_of_direct_absorption_at_1_per_μm_eV": 4.62, "onset_above_band_gap_eV": 0.07, "onset_of_direct_absorption_at_10_per_μm_eV": 5.72, "direct_absorption_at_589_nm_per_μm": 0, "efficiency_of_an_ideal_solar_cell_0.5_μm_thick_by_direct_absorption_percent": 0.0}, "ground_state": {"method": "r²SCAN", "program": "dft", "energy_above_hull_meV_per_atom": 68, "magnetic_order": "none"}, "notes_on_the_results": {"notes": ["Every transition is moved up by 1.24 eV, which makes the least direct gap 4.56 eV, as in HSE06. That is also its band gap.", "The transition across r²SCAN's least direct gap, at Γ, is allowed: its Kane energy 2|p|²/m is 1.81 eV, as a mean over polarisations. Another strong transition lies only 0.08 eV higher, and isn't counted.", "Some polarisation reaches 1 per μm at 4.57 eV, and at 5.00 eV all of them do, a spread of 0.43 eV. The first polarisation lies at 33° from c and the last at 17° from a, 88° apart.", "Up to 12 eV, the mean ε₂, smoothed, has a peak of 5.8 at 7.9 eV.", "The onsets share the error of HSE06's gap. In our tests on crystals other than halides to which it gave 4 to 6 eV, HSE06 missed 14 measured band gaps by 0.4 eV on average, nearly always too narrow, and 28 edges of absorption by as much, either way."]}, "run_times": {"this_property": ["HSE06 single point with band energies (7 atoms, 72 k-points, bands at 2 k-points): 46 s on 16 vCPUs (Intel Xeon).", "r²SCAN single point with independent-particle optics, 2 runs (7 atoms, 200 k-points): 7 s (1 k-point for the optics, 17 empty bands) and 90 s (26 empty bands) on 4 vCPUs (AMD EPYC).", "Together these used 19 vCPU-minutes."]}}